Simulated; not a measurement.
{"material": "W on In₂AsP(110)", "family": "semiconductors under one contact", "design": {"semiconductor": "In2AsP", "face": "(110)", "contact": "W"}, "name": "W on In₂AsP(110)", "semiconductor": "In2AsP", "semiconductor_face": "(110)", "contact": "W", "contact_structure": "bcc", "contact_space_group": "Im-3m", "spin": "none, so any magnetic order is left out", "terminating_element": null, "segregated_element": null, "method": "Periodic cells of alternating semiconductor and contact, each with two interfaces and its own orientation of the contact, which takes the strain. The learned potential PET-MAD chose each cell's endings and arrangement. Our DFT code then relaxed all but the semiconductor's middle in r²SCAN (PAW, 480 eV). A barrier joins r²SCAN's Fermi level to the bulk's HSE06 band edges through the electrostatic potential in that middle, with spin–orbit coupling in the valence edge. It and the interface energy are means of the cell's two interfaces. The interface energy is against the bulk semiconductor and the strained contact, whose strain energy is the learned potential's, at the chemical potentials given, which are in the middle of any range that is left free, and against the pure element for any added atoms. That with no reservoir has each cell at the potentials that favour it least, of those that the two crystals allow with the difference between the two mixed elements held as given. A relaxation has settled once its forces are under 0.12 eV/Å and the next step promises under 0.03 eV, or once they are under 0.35 eV/Å and two steps have gained under 0.03 eV.", "check_against_measurements": {"summary": "The calculated electron barriers were compared with 84 published values, for cleanly laid metals and a few silicides on 16 semiconductors, and their difference between two semiconductors under one contact was 0.42 eV off (root mean square), or 0.38 eV without two partly finished cases. Diamond, SiC, GaN and ZnO were then set aside, as their barriers had been 0.6 to 1.2 eV off in separate checks of changing the contact, and on the other eleven it was 0.30 eV off, against 0.58 eV for predicting none, with barriers that were 0.16 eV too low on average, and nearly 0.4 eV on ZnS, ZnTe and CdTe. The difference between two contacts on one III–V crystal was worse than predicting none, and so was that between two nitrides or other such compounds on Si or Ge. On Ge, counting a later comparison, six of the seven contacts that were calculated under 0.35 eV measure 0.49 to 0.60. The ordered alloys, InAs, GaSb, AlSb, AlP, BP, BAs, BeTe, CdSe, the polar faces of CdS, compound contacts on any of these but Si and Ge, hole barriers, interface energies and the effect of changing the face are unchecked.", "properties": {"electron barrier": {"bar": "missed, with an error in a change of 0.42 eV, against a bar of 0.40 and 1.50 for predicting no change, once two partly finished cases are counted", "least_change_taken_as_resolved": "0.45 eV"}}, "failed": {"a barrier's change between two contacts on one III–V crystal": "an error in a change of 0.22 eV, against a bar of 0.40 and 0.17 for predicting no change", "a barrier's change between two nitrides or other such compounds on Si or Ge": "an error in a change of 0.36 eV, against a bar of 0.40 and 0.26 for predicting no change"}}, "notes": ["arsenic's chemical potential is against its layers as r²SCAN relaxed them, which lie much further apart than in grey arsenic", "every interface is clean and at 0 K; the search lets the outer 3 to 4 Å of each crystal mix, which for a reactive metal can take up most or all of the contact, as that may be only 11 Å thick", "the search is short and can miss the lowest arrangement, and the barriers have no image lowering or band bending", "the k-mesh is shifted to leave out the zone's centre, so states at a band's very edge aren't sampled; a negative barrier means that the Fermi level lies in the band, and its size is rough", "VASP supplied the band edges' small steps from the k-mesh to the true extrema, and the spin–orbit shift", "the two mixed elements' chemical potentials differ as the energies of formation of InAs and InP do, or as nearly as the contact allows", "In₂AsP is an ordered crystal, which stands for the alloy with equal parts"], "caution": "Some of these results are doubtful; see the notes after them.", "electron_barrier_eV": -0.15, "hole_barrier_eV": 0.9, "hse06_band_gap_eV": 0.75, "interface_energy_J_per_m2": 1.57, "interface_energy_with_no_reservoir_J_per_m2": 1.73, "values_are": "means over the cells", "cells_without_a_result": 0, "barrier_standard_error_eV": 0.14, "barrier_standard_error_is": "from the difference between a cell's two interfaces", "chemical_potentials_against_the_elements_eV": {"In": -0.37, "As": -0.39, "P": -0.37, "W": 0.0}, "cells": [{"contact_face": "(100)", "contact_strains_percent": [0.5, -5.3], "area_angstrom2": 76.5, "formula": "As17In34P22W64", "electron_barrier_eV": -0.01, "hole_barrier_eV": 0.76, "interface_energy_J_per_m2": 1.58, "rough_electron_barriers_at_the_semiconductors_upper_and_lower_faces_from_the_field_in_its_middle_eV": [0.26, -0.28], "depth_of_the_deepest_atom_whose_bonding_differs_from_the_bulks_angstrom": 3.9, "k_mesh": [4, 2, 1], "largest_force_eV_per_angstrom": 0.117, "relaxation_settled": true, "thickest_mixed_layer_angstrom": 0.0, "contact_atoms": 64, "contact_atoms_over_3.6_angstrom_from_the_semiconductors": 39, "structure_from_the_learned_potential": {"lattice_angstrom": [[0.0, 6.001, 0.0], [-12.744, 0.0, 0.0], [-3.25, 1.442, 37.557]], "species": ["W", "W", "W", "W", "W", "W", "W", "W", "W", "W", "W", "W", "W", "W", "W", "W", "W", "W", "W", "W", "W", "W", "W", "W", "P", "P", "P", "P", "As", "As", "As", "In", "In", "In", "In", "In", "In", "P", "P", "P", "As", "As", "As", "In", "In", "In", "In", "P", "In", "P", "In", "P", "As", "As", "As", "In", "In", "In", "In", "P", "In", "P", "In", "P", "As", "As", "As", "In", "In", "In", "In", "P", "In", "P", "In", "P", "In", "In", "As", "As", "In", "As", "P", "In", "P", "In", "In", "P", "In", "In", "As", "In", "In", "As", "P", "P", "P", "W", "W", "W", "W", "W", "W", "W", "W", "W", "W", "W", "W", "W", "W", "W", "W", "W", "W", "W", "W", "W", "W", "W", "W", "W", "W", "W", "W", "W", "W", "W", "W", "W", "W", "W", "W", "W", "W", "W", "W"], "cartesian_positions_angstrom": [[-6.878, 2.884, -15.359], [-10.082, 2.884, -15.356], [-6.878, 5.888, -15.357], [-10.082, 5.888, -15.354], [-3.696, 2.883, -15.326], [-0.522, 2.884, -15.324], [-3.696, 5.882, -15.318], [-0.522, 5.882, -15.316], [-8.479, 4.379, -13.818], [-8.479, 1.397, -13.752], [-5.308, 4.373, -13.723], [-11.65, 4.372, -13.721], [-5.273, 1.396, -13.716], [-11.685, 1.395, -13.715], [-2.108, 4.38, -13.691], [-2.107, 1.394, -13.66], [-6.942, 5.865, -12.176], [-10.016, 5.864, -12.175], [-6.958, 2.943, -12.091], [-10.0, 2.942, -12.086], [-0.469, 5.803, -12.068], [-3.746, 5.803, -12.069], [-0.482, 2.924, -12.058], [-3.733, 2.923, -12.061], [-5.346, 1.326, -11.106], [-11.613, 1.326, -11.105], [-2.108, 1.275, -11.08], [-8.478, 1.381, -11.037], [-8.477, 4.526, -10.499], [-4.109, 4.639, -9.747], [-0.101, 4.642, -9.747], [-6.244, 3.133, -9.307], [-10.714, 3.13, -9.3], [-2.105, 3.117, -9.159], [-8.49, 5.846, -7.666], [-4.26, 0.054, -7.431], [-12.723, 0.053, -7.43], [-6.417, 1.457, -7.419], [-10.563, 1.451, -7.414], [-2.118, 1.44, -7.325], [-8.496, 4.501, -5.309], [-4.248, 4.501, -5.309], [-12.744, 4.501, -5.309], [-10.62, 2.953, -5.309], [-6.372, 2.953, -5.309], [-2.124, 2.953, -5.309], [-8.496, 0.047, -3.186], [-10.62, 1.5, -3.186], [-4.248, 0.047, -3.186], [-6.372, 1.5, -3.186], [-12.744, 0.047, -3.186], [-2.124, 1.5, -3.186], [-8.496, 4.501, -1.062], [-4.248, 4.501, -1.062], [-12.744, 4.501, -1.062], [-10.62, 2.953, -1.062], [-6.372, 2.953, -1.062], [-2.124, 2.953, -1.062], [-8.496, 0.047, 1.062], [-10.62, 1.5, 1.062], [-4.248, 0.047, 1.062], [-6.372, 1.5, 1.062], [-12.744, 0.047, 1.062], [-2.124, 1.5, 1.062], [-8.496, 4.501, 3.186], [-4.248, 4.501, 3.186], [-12.744, 4.501, 3.186], [-10.62, 2.953, 3.186], [-6.372, 2.953, 3.186], [-2.124, 2.953, 3.186], [-8.496, 0.047, 5.309], [-10.62, 1.5, 5.309], [-4.248, 0.047, 5.309], [-6.372, 1.5, 5.309], [-12.744, 0.047, 5.309], [-2.124, 1.5, 5.309], [-10.659, 2.98, 7.393], [-6.343, 2.978, 7.4], [-0.032, 4.512, 7.445], [-4.222, 4.511, 7.448], [-2.123, 2.894, 7.468], [-8.5, 4.499, 7.474], [-10.721, 1.474, 9.49], [-8.51, 0.156, 9.525], [-6.308, 1.492, 9.515], [-4.075, 0.072, 9.572], [-0.194, 0.035, 9.588], [-2.116, 1.707, 9.712], [-10.753, 3.191, 11.355], [-6.364, 3.226, 11.379], [-8.567, 4.586, 11.807], [-3.708, 4.381, 11.951], [-0.608, 4.415, 11.98], [-3.743, 1.298, 12.816], [-0.596, 1.314, 13.11], [-10.169, 1.246, 13.145], [-6.919, 1.243, 13.155], [-8.544, 2.869, 14.1], [-11.77, 2.89, 14.114], [-5.321, 2.886, 14.126], [-8.549, 5.755, 14.142], [-2.169, 2.875, 14.153], [-2.166, 5.794, 14.208], [-11.75, 5.798, 14.226], [-5.342, 5.784, 14.227], [-3.771, 1.322, 15.747], [-10.126, 1.338, 15.75], [-6.958, 1.334, 15.752], [-10.137, 4.314, 15.764], [-6.95, 4.312, 15.769], [-0.573, 1.327, 15.777], [-3.758, 4.313, 15.807], [-0.584, 4.313, 15.814], [-8.542, 5.824, 17.377], [-8.542, 2.824, 17.381], [-11.728, 5.823, 17.387], [-5.361, 5.822, 17.393], [-5.361, 2.819, 17.392], [-11.728, 2.822, 17.386], [-2.177, 2.82, 17.393], [-2.176, 5.826, 17.397], [-10.133, 1.324, 18.983], [-6.949, 1.322, 18.994], [-3.77, 1.322, 18.998], [-0.582, 1.324, 18.99], [-10.133, 4.323, 18.984], [-6.949, 4.322, 18.993], [-3.77, 4.322, 19.002], [-0.582, 4.323, 18.995], [-11.729, 5.827, 20.592], [-8.538, 5.825, 20.61], [-5.36, 5.824, 20.628], [-2.179, 5.825, 20.616], [-11.729, 2.824, 20.6], [-8.537, 2.823, 20.611], [-5.359, 2.822, 20.628], [-2.18, 2.822, 20.616]]}, "structure_relaxed_in_r2scan": {"lattice_angstrom": [[0.0, 6.001, 0.0], [-12.744, 0.0, 0.0], [-3.243, 1.389, 37.625]], "species": ["W", "W", "W", "W", "W", "W", "W", "W", "W", "W", "W", "W", "W", "W", "W", "W", "W", "W", "W", "W", "W", "W", "W", "W", "P", "P", "P", "P", "As", "As", "As", "In", "In", "In", "In", "In", "In", "P", "P", "P", "As", "As", "As", "In", "In", "In", "In", "P", "In", "P", "In", "P", "As", "As", "As", "In", "In", "In", "In", "P", "In", "P", "In", "P", "As", "As", "As", "In", "In", "In", "In", "P", "In", "P", "In", "P", "In", "In", "As", "As", "In", "As", "P", "In", "P", "In", "In", "P", "In", "In", "As", "In", "In", "As", "P", "P", "P", "W", "W", "W", "W", "W", "W", "W", "W", "W", "W", "W", "W", "W", "W", "W", "W", "W", "W", "W", "W", "W", "W", "W", "W", "W", "W", "W", "W", "W", "W", "W", "W", "W", "W", "W", "W", "W", "W", "W", "W"], "cartesian_positions_angstrom": [[-6.887, 2.957, -15.39], [-10.089, 2.955, -15.391], [-6.885, 5.966, -15.41], [-10.09, 5.965, -15.408], [-3.704, 2.953, -15.359], [-0.531, 2.952, -15.356], [-3.703, 5.949, -15.358], [-0.532, 5.948, -15.356], [-8.49, 4.467, -13.85], [-8.484, 1.48, -13.774], [-5.308, 4.444, -13.775], [-11.668, 4.444, -13.772], [-5.287, 1.46, -13.75], [-11.692, 1.458, -13.753], [-2.116, 4.442, -13.737], [-2.117, 1.448, -13.695], [-6.945, 5.946, -12.24], [-10.033, 5.948, -12.24], [-6.97, 3.012, -12.123], [-10.011, 3.007, -12.133], [-0.45, 5.83, -12.103], [-3.785, 5.833, -12.106], [-0.478, 3.003, -12.078], [-3.75, 3.007, -12.074], [-5.37, 1.408, -11.136], [-11.605, 1.4, -11.134], [-2.116, 1.336, -11.177], [-8.491, 1.452, -10.979], [-8.505, 4.555, -10.664], [-4.163, 4.648, -9.782], [-0.067, 4.647, -9.777], [-6.345, 3.112, -9.277], [-10.636, 3.103, -9.277], [-2.116, 3.141, -9.202], [-8.489, 5.799, -7.745], [-4.245, 0.039, -7.453], [-12.738, 0.039, -7.452], [-6.404, 1.423, -7.379], [-10.577, 1.419, -7.376], [-2.12, 1.459, -7.356], [-8.496, 4.501, -5.309], [-4.248, 4.501, -5.309], [-12.744, 4.501, -5.309], [-10.62, 2.953, -5.309], [-6.372, 2.953, -5.309], [-2.124, 2.953, -5.309], [-8.496, 0.047, -3.186], [-10.62, 1.5, -3.186], [-4.248, 0.047, -3.186], [-6.372, 1.5, -3.186], [-12.744, 0.047, -3.186], [-2.124, 1.5, -3.186], [-8.496, 4.501, -1.062], [-4.248, 4.501, -1.062], [-12.744, 4.501, -1.062], [-10.62, 2.953, -1.062], [-6.372, 2.953, -1.062], [-2.124, 2.953, -1.062], [-8.496, 0.047, 1.062], [-10.62, 1.5, 1.062], [-4.248, 0.047, 1.062], [-6.372, 1.5, 1.062], [-12.744, 0.047, 1.062], [-2.124, 1.5, 1.062], [-8.496, 4.501, 3.186], [-4.248, 4.501, 3.186], [-12.744, 4.501, 3.186], [-10.62, 2.953, 3.186], [-6.372, 2.953, 3.186], [-2.124, 2.953, 3.186], [-8.496, 0.047, 5.309], [-10.62, 1.5, 5.309], [-4.248, 0.047, 5.309], [-6.372, 1.5, 5.309], [-12.744, 0.047, 5.309], [-2.124, 1.5, 5.309], [-10.654, 2.974, 7.407], [-6.33, 2.982, 7.407], [-0.021, 4.522, 7.439], [-4.214, 4.529, 7.446], [-2.117, 2.905, 7.471], [-8.495, 4.503, 7.473], [-10.708, 1.467, 9.507], [-8.496, 0.152, 9.548], [-6.289, 1.478, 9.509], [-4.043, 0.048, 9.637], [-0.19, 0.035, 9.619], [-2.098, 1.722, 9.718], [-10.792, 3.198, 11.376], [-6.312, 3.211, 11.38], [-8.552, 4.561, 11.81], [-3.715, 4.402, 12.008], [-0.659, 4.397, 11.978], [-3.758, 1.304, 12.753], [-0.61, 1.315, 13.112], [-10.173, 1.27, 13.197], [-6.901, 1.279, 13.21], [-8.543, 2.904, 14.12], [-11.791, 2.917, 14.132], [-5.289, 2.927, 14.153], [-8.54, 5.737, 14.154], [-2.19, 2.909, 14.148], [-2.19, 5.775, 14.259], [-11.761, 5.787, 14.24], [-5.329, 5.775, 14.249], [-3.769, 1.341, 15.741], [-10.131, 1.339, 15.758], [-6.956, 1.341, 15.767], [-10.136, 4.327, 15.788], [-6.96, 4.329, 15.796], [-0.585, 1.336, 15.765], [-3.769, 4.336, 15.852], [-0.585, 4.33, 15.839], [-8.544, 5.837, 17.393], [-8.542, 2.839, 17.395], [-11.73, 5.841, 17.409], [-5.364, 5.843, 17.416], [-5.359, 2.836, 17.407], [-11.731, 2.841, 17.394], [-2.177, 2.837, 17.406], [-2.178, 5.846, 17.424], [-10.134, 1.343, 18.996], [-6.952, 1.341, 19.012], [-3.775, 1.341, 19.014], [-0.58, 1.343, 19.002], [-10.133, 4.339, 19.014], [-6.953, 4.341, 19.019], [-3.772, 4.342, 19.034], [-0.584, 4.341, 19.022], [-11.732, 5.849, 20.621], [-8.54, 5.844, 20.627], [-5.363, 5.842, 20.641], [-2.181, 5.846, 20.637], [-11.728, 2.847, 20.63], [-8.535, 2.843, 20.642], [-5.362, 2.839, 20.659], [-2.183, 2.844, 20.641]]}}, {"contact_face": "(110)", "contact_strains_percent": [6.1, -3.4], "area_angstrom2": 102.0, "formula": "As27In52P29W84", "electron_barrier_eV": -0.28, "hole_barrier_eV": 1.03, "interface_energy_J_per_m2": 1.57, "k_mesh": [4, 4, 1], "largest_force_eV_per_angstrom": 0.092, "relaxation_settled": true, "thickest_mixed_layer_angstrom": 0.0, "contact_atoms": 84, "contact_atoms_over_3.6_angstrom_from_the_semiconductors": 56, "structure_from_the_learned_potential": {"lattice_angstrom": [[8.496, 6.001, 0.0], [-8.496, 6.001, 0.0], [-2.767, -0.148, 41.323]], "species": ["W", "W", "W", "W", "W", "W", "W", "W", "W", "W", "W", "W", "W", "W", "W", "W", "W", "W", "W", "W", "W", "W", "W", "W", "W", "W", "W", "W", "P", "P", "P", "P", "As", "As", "In", "In", "In", "In", "In", "In", "As", "In", "As", "In", "As", "As", "P", "P", "In", "P", "P", "In", "In", "In", "As", "As", "As", "As", "In", "In", "In", "In", "In", "P", "In", "P", "In", "P", "In", "P", "As", "As", "As", "As", "In", "In", "In", "In", "In", "P", "In", "P", "In", "P", "In", "P", "As", "As", "As", "As", "In", "In", "In", "In", "In", "P", "In", "P", "In", "P", "In", "P", "As", "As", "As", "In", "In", "As", "In", "In", "In", "In", "In", "P", "In", "P", "P", "P", "As", "As", "As", "As", "In", "In", "In", "In", "In", "In", "In", "In", "P", "P", "As", "P", "P", "P", "W", "W", "W", "W", "W", "W", "W", "W", "W", "W", "W", "W", "W", "W", "W", "W", "W", "W", "W", "W", "W", "W", "W", "W", "W", "W", "W", "W", "W", "W", "W", "W", "W", "W", "W", "W", "W", "W", "W", "W", "W", "W", "W", "W", "W", "W", "W", "W", "W", "W", "W", "W", "W", "W", "W", "W"], "cartesian_positions_angstrom": [[-6.372, 4.908, -16.335], [7.548, 5.354, -16.323], [-3.307, 4.482, -16.323], [-0.31, 4.07, -16.294], [-1.518, 6.668, -16.294], [0.923, 1.504, -16.287], [1.517, 6.238, -16.286], [0.293, 8.794, -16.281], [3.337, 8.359, -16.274], [-4.546, 7.086, -16.285], [2.724, 3.624, -16.264], [-2.757, 9.213, -16.26], [-2.108, 1.939, -16.253], [4.523, 5.793, -16.241], [-4.81, 4.732, -14.201], [0.57, 11.182, -14.196], [0.006, 6.427, -14.16], [6.056, 5.581, -14.122], [1.225, 3.874, -14.122], [-3.032, 6.825, -14.106], [2.988, 6.002, -14.068], [-6.085, 7.167, -14.073], [-0.614, 1.708, -14.049], [-1.797, 4.337, -14.01], [-1.232, 9.035, -13.988], [1.826, 8.659, -13.963], [4.846, 8.183, -13.956], [4.225, 3.416, -13.92], [-6.373, 4.938, -12.41], [-1.966, 2.614, -12.214], [3.22, 7.652, -12.184], [-2.82, 8.362, -12.19], [2.332, 2.723, -12.124], [0.164, 7.956, -12.103], [7.64, 5.557, -11.788], [0.101, 5.063, -11.764], [-3.445, 5.463, -11.727], [4.59, 5.38, -11.71], [2.129, 8.887, -9.947], [-2.178, 8.887, -9.58], [-0.042, 10.45, -9.552], [-2.123, 2.856, -9.55], [-4.206, 4.44, -9.487], [2.186, 2.984, -9.418], [-0.004, 4.401, -9.316], [4.273, 4.519, -9.306], [2.12, 7.63, -7.559], [-2.118, 7.474, -7.452], [-0.011, 11.999, -7.436], [-6.363, 7.421, -7.428], [6.389, 7.461, -7.425], [-4.217, 6.034, -7.401], [0.057, 6.145, -7.351], [4.196, 6.172, -7.313], [-4.248, 4.501, -5.309], [0.0, 10.502, -5.309], [0.0, 4.501, -5.309], [4.248, 4.501, -5.309], [2.124, 8.954, -5.309], [-2.124, 8.954, -5.309], [-2.124, 2.953, -5.309], [2.124, 2.953, -5.309], [-4.248, 6.048, -3.186], [2.124, 7.501, -3.186], [0.0, 0.047, -3.186], [-2.124, 7.501, -3.186], [0.0, 6.048, -3.186], [-2.124, 1.5, -3.186], [4.248, 6.048, -3.186], [2.124, 1.5, -3.186], [-4.248, 4.501, -1.062], [0.0, 10.502, -1.062], [0.0, 4.501, -1.062], [4.248, 4.501, -1.062], [2.124, 8.954, -1.062], [-2.124, 8.954, -1.062], [-2.124, 2.953, -1.062], [2.124, 2.953, -1.062], [-4.248, 6.048, 1.062], [2.124, 7.501, 1.062], [0.0, 0.047, 1.062], [-2.124, 7.501, 1.062], [0.0, 6.048, 1.062], [-2.124, 1.5, 1.062], [4.248, 6.048, 1.062], [2.124, 1.5, 1.062], [-4.248, 4.501, 3.186], [0.0, 10.502, 3.186], [0.0, 4.501, 3.186], [4.248, 4.501, 3.186], [2.124, 8.954, 3.186], [-2.124, 8.954, 3.186], [-2.124, 2.953, 3.186], [2.124, 2.953, 3.186], [-4.248, 6.048, 5.309], [2.124, 7.501, 5.309], [0.0, 0.047, 5.309], [-2.124, 7.501, 5.309], [0.0, 6.048, 5.309], [-2.124, 1.5, 5.309], [4.248, 6.048, 5.309], [2.124, 1.5, 5.309], [0.0, 10.459, 7.406], [-0.028, 4.481, 7.413], [4.241, 4.475, 7.419], [2.15, 8.956, 7.422], [2.105, 2.95, 7.431], [-4.224, 4.498, 7.434], [-2.137, 8.942, 7.44], [-2.133, 2.909, 7.461], [-0.058, 6.148, 9.416], [-4.204, 6.126, 9.479], [-0.001, 12.008, 9.49], [2.143, 7.434, 9.524], [4.245, 5.976, 9.545], [-6.392, 7.442, 9.552], [6.37, 7.424, 9.621], [-2.136, 7.603, 9.67], [-0.022, 4.498, 11.411], [-4.235, 4.374, 11.435], [0.038, 10.408, 11.568], [4.163, 4.379, 11.633], [2.127, 8.846, 11.635], [2.011, 2.858, 11.668], [-2.071, 2.922, 11.708], [-2.136, 8.87, 12.025], [0.296, 5.429, 13.783], [-7.653, 5.428, 13.808], [-4.191, 5.204, 13.828], [3.34, 5.49, 13.863], [1.399, 2.395, 14.272], [-1.075, 7.707, 14.266], [6.345, 5.169, 14.322], [2.257, 8.629, 14.304], [-1.912, 2.812, 14.334], [-4.104, 8.019, 14.339], [-0.057, 3.469, 15.987], [0.553, 8.257, 16.036], [-2.469, 8.705, 16.054], [2.987, 3.081, 16.059], [-6.068, 4.386, 16.091], [6.619, 7.259, 16.153], [-1.29, 6.071, 16.149], [3.593, 7.754, 16.148], [1.177, 0.875, 16.185], [-3.045, 3.933, 16.18], [1.774, 5.651, 16.2], [-4.274, 6.484, 16.238], [-0.602, 10.795, 16.272], [4.782, 5.246, 16.276], [0.245, 5.857, 18.325], [2.103, 8.003, 18.338], [-1.558, 3.691, 18.344], [1.456, 3.273, 18.345], [-0.332, 1.15, 18.365], [-0.948, 8.421, 18.361], [-3.991, 8.855, 18.364], [-2.762, 6.302, 18.368], [-5.802, 6.73, 18.374], [5.135, 7.57, 18.375], [-4.591, 4.13, 18.373], [0.9, 10.544, 18.394], [6.334, 4.976, 18.406], [3.265, 5.414, 18.404], [3.595, 7.78, 20.586], [1.767, 5.641, 20.587], [-0.038, 3.497, 20.577], [-1.863, 1.352, 20.587], [0.563, 8.201, 20.584], [-1.252, 6.063, 20.586], [-3.067, 3.925, 20.578], [-0.641, 10.781, 20.596], [-2.469, 8.636, 20.581], [-4.285, 6.498, 20.592], [-6.1, 4.35, 20.581], [4.803, 5.211, 20.603], [2.985, 3.066, 20.582], [1.172, 0.924, 20.59], [2.079, 7.988, 22.823], [0.261, 5.849, 22.822], [-1.552, 3.71, 22.822], [5.113, 7.569, 22.824], [-0.95, 8.422, 22.824], [-2.767, 6.284, 22.81], [-4.584, 4.136, 22.819], [6.324, 4.996, 22.805], [-3.992, 8.853, 22.825], [-5.806, 6.714, 22.813], [0.879, 10.566, 22.804], [3.282, 5.428, 22.822], [1.475, 3.285, 22.826], [-0.346, 1.138, 22.819]]}, "structure_relaxed_in_r2scan": {"lattice_angstrom": [[8.496, 6.001, 0.0], [-8.496, 6.001, 0.0], [-2.767, -0.142, 41.316]], "species": ["W", "W", "W", "W", "W", "W", "W", "W", "W", "W", "W", "W", "W", "W", "W", "W", "W", "W", "W", "W", "W", "W", "W", "W", "W", "W", "W", "W", "P", "P", "P", "P", "As", "As", "In", "In", "In", "In", "In", "In", "As", "In", "As", "In", "As", "As", "P", "P", "In", "P", "P", "In", "In", "In", "As", "As", "As", "As", "In", "In", "In", "In", "In", "P", "In", "P", "In", "P", "In", "P", "As", "As", "As", "As", "In", "In", "In", "In", "In", "P", "In", "P", "In", "P", "In", "P", "As", "As", "As", "As", "In", "In", "In", "In", "In", "P", "In", "P", "In", "P", "In", "P", "As", "As", "As", "In", "In", "As", "In", "In", "In", "In", "In", "P", "In", "P", "P", "P", "As", "As", "As", "As", "In", "In", "In", "In", "In", "In", "In", "In", "P", "P", "As", "P", "P", "P", "W", "W", "W", "W", "W", "W", "W", "W", "W", "W", "W", "W", "W", "W", "W", "W", "W", "W", "W", "W", "W", "W", "W", "W", "W", "W", "W", "W", "W", "W", "W", "W", "W", "W", "W", "W", "W", "W", "W", "W", "W", "W", "W", "W", "W", "W", "W", "W", "W", "W", "W", "W", "W", "W", "W", "W"], "cartesian_positions_angstrom": [[-6.376, 4.905, -16.323], [7.557, 5.351, -16.318], [-3.324, 4.48, -16.306], [-0.314, 4.066, -16.283], [-1.519, 6.661, -16.298], [0.92, 1.482, -16.294], [1.516, 6.233, -16.288], [0.291, 8.79, -16.282], [3.333, 8.355, -16.277], [-4.553, 7.08, -16.291], [2.715, 3.629, -16.264], [-2.757, 9.22, -16.262], [-2.115, 1.93, -16.268], [4.53, 5.794, -16.252], [-4.842, 4.74, -14.175], [0.566, 11.175, -14.175], [0.001, 6.388, -14.158], [6.066, 5.565, -14.124], [1.222, 3.857, -14.13], [-3.049, 6.81, -14.13], [3.01, 6.002, -14.084], [-6.095, 7.174, -14.094], [-0.637, 1.696, -14.097], [-1.814, 4.329, -14.032], [-1.227, 8.987, -14.033], [1.829, 8.603, -14.017], [4.839, 8.167, -14.002], [4.228, 3.391, -13.968], [-6.4, 4.886, -12.363], [-1.941, 2.553, -12.223], [3.242, 7.655, -12.196], [-2.812, 8.378, -12.211], [2.298, 2.719, -12.132], [0.15, 7.978, -12.115], [7.641, 5.637, -11.781], [0.038, 5.058, -11.771], [-3.422, 5.426, -11.762], [4.597, 5.355, -11.729], [2.166, 9.002, -10.001], [-2.188, 8.938, -9.561], [-0.065, 10.495, -9.566], [-2.114, 2.846, -9.543], [-4.151, 4.481, -9.491], [2.191, 2.96, -9.423], [0.011, 4.378, -9.323], [4.247, 4.527, -9.318], [2.123, 7.665, -7.574], [-2.102, 7.488, -7.44], [-0.018, 12.005, -7.44], [-6.36, 7.416, -7.402], [6.384, 7.463, -7.398], [-4.197, 6.048, -7.403], [0.077, 6.143, -7.381], [4.183, 6.179, -7.328], [-4.248, 4.501, -5.309], [0.0, 10.502, -5.309], [0.0, 4.501, -5.309], [4.248, 4.501, -5.309], [2.124, 8.954, -5.309], [-2.124, 8.954, -5.309], [-2.124, 2.953, -5.309], [2.124, 2.953, -5.309], [-4.248, 6.048, -3.186], [2.124, 7.501, -3.186], [0.0, 0.047, -3.186], [-2.124, 7.501, -3.186], [0.0, 6.048, -3.186], [-2.124, 1.5, -3.186], [4.248, 6.048, -3.186], [2.124, 1.5, -3.186], [-4.248, 4.501, -1.062], [0.0, 10.502, -1.062], [0.0, 4.501, -1.062], [4.248, 4.501, -1.062], [2.124, 8.954, -1.062], [-2.124, 8.954, -1.062], [-2.124, 2.953, -1.062], [2.124, 2.953, -1.062], [-4.248, 6.048, 1.062], [2.124, 7.501, 1.062], [0.0, 0.047, 1.062], [-2.124, 7.501, 1.062], [0.0, 6.048, 1.062], [-2.124, 1.5, 1.062], [4.248, 6.048, 1.062], [2.124, 1.5, 1.062], [-4.248, 4.501, 3.186], [0.0, 10.502, 3.186], [0.0, 4.501, 3.186], [4.248, 4.501, 3.186], [2.124, 8.954, 3.186], [-2.124, 8.954, 3.186], [-2.124, 2.953, 3.186], [2.124, 2.953, 3.186], [-4.248, 6.048, 5.309], [2.124, 7.501, 5.309], [0.0, 0.047, 5.309], [-2.124, 7.501, 5.309], [0.0, 6.048, 5.309], [-2.124, 1.5, 5.309], [4.248, 6.048, 5.309], [2.124, 1.5, 5.309], [0.002, 10.464, 7.401], [-0.025, 4.483, 7.407], [4.244, 4.478, 7.408], [2.154, 8.963, 7.434], [2.112, 2.952, 7.448], [-4.222, 4.51, 7.436], [-2.135, 8.94, 7.458], [-2.132, 2.912, 7.472], [-0.052, 6.146, 9.428], [-4.195, 6.119, 9.516], [0.021, 12.004, 9.506], [2.149, 7.435, 9.51], [4.246, 5.965, 9.558], [-6.38, 7.454, 9.56], [6.378, 7.413, 9.596], [-2.129, 7.614, 9.678], [-0.033, 4.509, 11.423], [-4.219, 4.353, 11.451], [0.067, 10.435, 11.595], [4.178, 4.412, 11.665], [2.133, 8.842, 11.636], [2.022, 2.909, 11.671], [-2.055, 2.9, 11.708], [-2.108, 8.896, 12.053], [0.293, 5.428, 13.8], [-7.628, 5.414, 13.839], [-4.245, 5.169, 13.853], [3.328, 5.559, 13.861], [1.408, 2.415, 14.3], [-1.052, 7.745, 14.278], [6.336, 5.336, 14.278], [2.286, 8.579, 14.319], [-1.919, 2.849, 14.349], [-4.107, 8.044, 14.345], [-0.056, 3.458, 16.027], [0.544, 8.258, 16.083], [-2.468, 8.664, 16.092], [2.993, 3.054, 16.102], [-6.088, 4.398, 16.113], [6.61, 7.295, 16.2], [-1.275, 6.087, 16.169], [3.58, 7.773, 16.197], [1.166, 0.869, 16.212], [-3.049, 3.932, 16.197], [1.778, 5.643, 16.194], [-4.281, 6.467, 16.244], [-0.634, 10.824, 16.238], [4.783, 5.263, 16.253], [0.25, 5.868, 18.331], [2.096, 8.005, 18.346], [-1.569, 3.714, 18.349], [1.454, 3.289, 18.344], [-0.338, 1.157, 18.374], [-0.951, 8.432, 18.356], [-3.994, 8.864, 18.363], [-2.764, 6.311, 18.369], [-5.804, 6.736, 18.382], [5.128, 7.565, 18.394], [-4.599, 4.141, 18.366], [0.88, 10.55, 18.372], [6.33, 4.99, 18.394], [3.274, 5.422, 18.391], [3.593, 7.784, 20.588], [1.767, 5.648, 20.587], [-0.037, 3.508, 20.577], [-1.864, 1.358, 20.586], [0.559, 8.203, 20.579], [-1.257, 6.065, 20.589], [-3.068, 3.933, 20.582], [-0.642, 10.788, 20.594], [-2.474, 8.64, 20.581], [-4.292, 6.495, 20.591], [-6.107, 4.351, 20.583], [4.805, 5.211, 20.606], [2.989, 3.077, 20.585], [1.17, 0.927, 20.586], [2.073, 7.991, 22.816], [0.256, 5.849, 22.809], [-1.554, 3.713, 22.813], [5.11, 7.573, 22.815], [-0.954, 8.426, 22.81], [-2.772, 6.281, 22.803], [-4.589, 4.134, 22.809], [6.326, 4.995, 22.791], [-3.99, 8.856, 22.814], [-5.808, 6.715, 22.808], [0.877, 10.569, 22.796], [3.284, 5.432, 22.808], [1.478, 3.295, 22.812], [-0.346, 1.141, 22.814]]}}], "notes_on_the_results": {"notes": ["in cell 1 the two interfaces together are rich in the semiconductor's anions, as the search could choose among a face's endings and add atoms; a real contact with fewer to draw on could have another barrier", "at electron barriers under 0.10 eV the Fermi level is inside r²SCAN's own conduction band, whose electrons may hold the barrier up", "the search could add or remove atoms at the chemical potentials given, as if from a reservoir, and the interface energy includes what that gained; had the two crystals been their only source, with pure elements left over or the alloy's proportions shifted, the same cells would give 1.73 J/m², or less if those elements reacted in turn"]}, "run_times": ["structure search with the learned potential PET-MAD, 4 runs (102 to 192 atoms): 538 to 1,036 s each on 16 vCPUs (AMD EPYC).", "r²SCAN relaxation in our DFT code (137 atoms): 508 s on 16 vCPUs (Intel Xeon).", "r²SCAN single point in our DFT code (137 atoms): 747 s on 16 vCPUs (Intel Xeon).", "r²SCAN relaxation in our DFT code (192 atoms): 376 s on 60 vCPUs (AMD EPYC).", "r²SCAN single point in our DFT code (192 atoms): 365 s on 60 vCPUs (AMD EPYC)."]}